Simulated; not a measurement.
{"formula": "SrTe3O8", "space_group": "P4_2/m", "property": "Seebeck coefficient against doping and temperature", "of": {"carriers": "holes"}, "method": {"name": "Boltzmann equation at a constant relaxation time, on HSE06's bands with spin–orbit coupling, as our own script fitted them to its levels and r²SCAN's", "program": "The DFT code and BoltzTraP2 26.3.1", "known_error": "In our only tests with gaps over 1 eV in r²SCAN, on three oxides and TiCoSb, whose gaps reach 2.2 eV, it fell short of all 14 measured coefficients, typically by a third."}, "notes": ["BoltzTraP2 interpolated the bands from 300 k-points that symmetry leaves distinct, and misses further points near the edges by about 1 meV.", "Each mass is that of one parabolic band with as many holes and the same conductivity or Seebeck coefficient.", "The values without an axis are for grains of all orientations side by side.", "While one sign of carrier conducts, the coefficient depends on how the relaxation time changes with energy, and not on its length. The second set of values has scattering in proportion to the density of states, which in doped crystals missed measurements by more, nearly always falling short, and sometimes had the wrong sign.", "The highest power factor is sought among the dopings of 10¹⁷ to 10²¹ per cm³ that give the coefficient the carriers' own sign, and leave the Fermi level within 0.5 eV of the gap.", "Doping only moves the Fermi level in the static crystal's bands, which is crude at 10²¹ per cm³. Phonon drag and polarons are left out, and whether the crystal can be so doped or so heated isn't calculated.", "The remaining notes are on the crystal's structure and ground state.", "The gap in r²SCAN is typically 20 to 30% too narrow, by our tests."], "structure": {"cell": {"a": 6.87, "c": 6.776}, "sites": [["Sr", "2e", 0, 0, 0.25], ["Te", "2c", 0, 0.5, 0], ["Te", "4j", 0.436, 0.2169, 0], ["O", "4j", 0.119, 0.2453, 0], ["O", "4j", 0.3231, 0.9541, 0], ["O", "8k", 0.1852, 0.5901, 0.1947]], "relaxed_in": "r²SCAN", "starting_structure": "a measured one from the Crystallography Open Database"}, "values": {"net_doping_per_cm3": [1e+18, 1e+19, 1e+20, 1e+21], "seebeck_coefficient_microvolt_per_K": {"300 K": [632, 434, 240, 65], "600 K": [700, 502, 304, 114], "900 K": [739, 541, 343, 150]}, "seebeck_coefficient_with_scattering_by_density_of_states_microvolt_per_K": {"300 K": [585, 388, 203, 49], "600 K": [669, 471, 274, 87], "900 K": [707, 509, 311, 117]}, "seebeck_coefficient_by_axis_microvolt_per_K": {"a": {"300 K": [636, 438, 244, 73], "600 K": [710, 512, 314, 125], "900 K": [749, 551, 353, 159]}, "c": {"300 K": [632, 434, 239, 63], "600 K": [698, 500, 302, 111], "900 K": [737, 539, 341, 148]}}, "conductivity_over_relaxation_time_1e18_per_ohm_m_s": {"300 K": [0.029, 0.29, 2.9, 24], "600 K": [0.025, 0.25, 2.5, 21], "900 K": [0.021, 0.21, 2.1, 19]}, "conductivity_over_relaxation_time_by_axis_1e18_per_ohm_m_s": {"a": {"300 K": [0.0073, 0.073, 0.72, 6.6], "600 K": [0.0067, 0.066, 0.66, 6.1], "900 K": [0.006, 0.059, 0.59, 5.4]}, "c": {"300 K": [0.073, 0.72, 7.1, 60], "600 K": [0.062, 0.62, 6.1, 52], "900 K": [0.052, 0.52, 5.1, 45]}}, "fermi_level_below_the_valence_band_top_eV": {"300 K": [-0.13, -0.07, 0.0, 0.11], "600 K": [-0.31, -0.19, -0.07, 0.1], "900 K": [-0.51, -0.33, -0.15, 0.07]}, "conductivity_mass_in_electron_masses": {"300 K": [0.97, 0.97, 0.99, 1.2], "600 K": [1.1, 1.1, 1.1, 1.3], "900 K": [1.3, 1.3, 1.3, 1.5]}, "seebeck_mass_in_electron_masses": {"300 K": [2.9, 2.9, 2.9, 2.2], "600 K": [2.5, 2.5, 2.4, 2.1], "900 K": [2.2, 2.2, 2.2, 2.0]}, "highest_power_factor_over_relaxation_time_1e10_W_per_m_K2_s": {"300 K": 19, "600 K": 33, "900 K": 43}, "doping_at_that_power_factor_per_cm3": {"300 K": 3e+20, "600 K": 4e+20, "900 K": 7e+20}, "seebeck_coefficient_at_that_power_factor_microvolt_per_K": {"300 K": 163, "600 K": 178, "900 K": 181}, "gap_of_these_bands_eV": 3.68}, "ground_state": {"method": "r²SCAN", "program": "dft", "energy_above_hull_meV_per_atom": 0, "magnetic_order": "none"}, "notes_on_the_results": {"notes": ["The bands are r²SCAN's, corrected by a fit to HSE06's own levels at 36 k-points. Near the edges the fit misses a point that is left out of it by about 3 meV, on average.", "The bands have a gap of 3.68 eV, against a gap of 2.95 eV in r²SCAN with spin–orbit coupling.", "Within 0.3 eV of their top, the valence bands have maxima at Z (one valley, shared by 2 bands). Valleys with a barrier of under 15 meV between them count as one."]}, "run_times": {"this_property": ["r²SCAN+SOC single point with band energies, 7 runs (24 atoms, 36 k-points): from 14 s (bands at 6 k-points) to 62 s (bands at 71 k-points) on 16 vCPUs (AMD EPYC), summing to 5.1 min.", "Gaussian-process model of a hybrid's correction to the bands, 3 runs: 2 to 3 s each on 4 vCPUs (AMD EPYC), summing to 7 s.", "HSE06+SOC single point with band energies, 5 runs (24 atoms, 3×3×3 k-mesh, bands at 6 k-points, light settings): 73 to 88 s each on 32 vCPUs (AMD EPYC), summing to 6.5 min.", "BoltzTraP2, band interpolation and Boltzmann transport (24 atoms, 10 bands, 300 irreducible k-points): 5 s on 4 vCPUs (AMD EPYC).", "BoltzTraP2, band interpolation and search for valleys (24 atoms, 10 bands, 300 irreducible k-points): 3 s on 4 vCPUs (AMD EPYC).", "Together these used 4.8 vCPU-hours."]}}